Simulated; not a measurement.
{"formula": "BaCaSe2", "space_group": "P4/nmm", "property": "effective masses", "method": {"name": "r²SCAN+rVV10 without spin–orbit coupling or phonons, as the bare bands' conductivity masses, averaged over each edge's carriers at 300 K", "program": "The DFT code and BoltzTraP2 26.3.1", "known_error": "In our tests against HSE06 with spin–orbit coupling, r²SCAN's mean masses were 8% off for the electrons of 12 semiconductors and 13% off for the holes of nine, which were mostly too light."}, "notes": ["A carrier's mass is the harmonic mean over directions.", "The distance to the next band is the least at one k-point, among the states within 0.1 eV of the edge.", "Spin–orbit coupling splits a degenerate valence top, and can make the holes' density-of-states mass lighter.", "The remaining notes are on the crystal's structure and ground state.", "The gap in r²SCAN+rVV10 is typically 20 to 30% too narrow, by our tests."], "values": {"electron_mass_mₑ": 0.45, "electron_masses_by_direction_mₑ": {"in the ab plane": 0.31, "along c": 4.5}, "electron_density_of_states_mass_mₑ": 0.68, "effective_density_of_conduction_states_at_300_K_per_cm3": 1.4e+19, "conduction_bottom_at": "Γ", "distance_to_the_next_conduction_band_eV": 0.46, "hole_mass_mₑ": 0.89, "hole_masses_by_direction_mₑ": {"in the ab plane": 0.7, "along c": 1.9}, "hole_density_of_states_mass_mₑ": 1.7, "effective_density_of_valence_states_at_300_K_per_cm3": 5.5e+19, "valence_top_at": "Γ", "distance_to_the_next_valence_band_eV": 0.0}, "structure": {"origin_choice": 2, "cell": {"a": 4.486, "c": 12.464}, "sites": [["Ba", "2c", 0.25, 0.25, 0.1318], ["Ca", "2c", 0.25, 0.25, 0.6178], ["Se", "2c", 0.25, 0.25, 0.3866], ["Se", "2c", 0.25, 0.25, 0.8605]], "relaxed_in": "r²SCAN+rVV10", "starting_structure": "a calculated one from the Open Quantum Materials Database"}, "ground_state": {"method": "r²SCAN+rVV10", "program": "dft", "energy_above_hull_meV_per_atom": 78, "magnetic_order": "none"}, "notes_on_the_results": {"notes": ["Two bands meet at the valence top, to within 5 meV."]}, "run_times": {"this_property": ["r²SCAN+rVV10 single point with band energies (8 atoms, 36 k-points, bands at 30 k-points): 6 s on 4 vCPUs (AMD EPYC).", "r²SCAN+rVV10 single point with band energies, 5 runs (8 atoms, 36 k-points): from 7 s (bands at 171 k-points) to 15 s (bands at 320 k-points) on 16 vCPUs (AMD EPYC), summing to 52 s.", "BoltzTraP2, band interpolation and Boltzmann transport (8 atoms, 9 bands, 464 irreducible k-points): 14 s on 4 vCPUs (AMD EPYC).", "Together these used 15 vCPU-minutes."]}}